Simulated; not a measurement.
{"formula": "SrAuIn5", "space_group": "P4/mmm", "property": "Bader charges", "method": {"name": "r²SCAN, with Bader's analysis of the density", "program": "our DFT code", "known_error": "In our tests on over 100 crystals, our DFT code's and VASP's mean charges of an element differed by 0.01 e in the median, and by about 0.3 e at most, in perchlorates, where our DFT code's match a calculation with all the electrons."}, "notes": ["Sites are numbered by element in the order of the structure's list, and are given only where an element's atoms differ by 0.05 e or more.", "A Bader charge is not an oxidation state: in a salt it's usually smaller, and in an alloy it also counts how the atoms share the space.", "Our own script averages the atoms' charges, and gives any maximum of the density on a bond between two like atoms of a non-metal or metalloid to those atoms.", "Electrons between the atoms, as in an electride, count as an atom's unless the density has a maximum there.", "The values leave out spin–orbit coupling."], "values": {"mean_charges_e": {"Sr": 1.25, "Au": -1.11, "In": -0.03}, "charges_of_unlike_sites_e": {"In1": -0.35, "In2": 0.05}, "mean_basin_volumes_Å3": {"Sr": 18.9, "Au": 26.6, "In": 27.4}}, "structure": {"cell": {"a": 4.864, "c": 7.705}, "sites": [["Sr", "1a", 0, 0, 0], ["Au", "1b", 0, 0, 0.5], ["In", "1c", 0.5, 0.5, 0], ["In", "4i", 0, 0.5, 0.2981]], "relaxed_in": "r²SCAN", "starting_structure": "a calculated one from the Alexandria database"}, "ground_state": {"method": "r²SCAN", "program": "our DFT code", "energy_above_hull_meV_per_atom": 74, "magnetic_order": "none"}, "run_times": {"this_property": ["Our DFT code, r²SCAN single point with Bader charges (7 atoms, 490 k-points): 14 s on 4 vCPUs (AMD EPYC)."]}}